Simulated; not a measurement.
{"reaction": "TiCp2(OEt)2 → TiCp2(OEt) + OEt", "what": "Loss of OEt from bis(cyclopentadienyl)diethoxotitanium as a radical, in the gas", "ligands": {"Cp": "cyclopentadienyl", "OEt": "ethoxo"}, "about": "Each species is calculated as one uncharged molecule in vacuum, in its lowest form found, whatever its form in a real solid, liquid or vapour. Molecules are chosen to fill series, and some have never been made.", "series": ["Loss of OEt from MCp2(OEt)2 as a radical, in the gas", "Loss of X from TiCp2X2 as a radical, in the gas", "Loss of OEt from Ti(OEt)ₙCp₄₋ₙ as a radical, in the gas"], "method": {"program": "The DFT code, in Gaussian basis sets, with all electrons and scalar relativity (X2C).", "structures": "Shapes, conformers and spins were searched with the learned potential OrbMol-v2. The lowest few of each spin were then relaxed in PBE0-D3(BJ), which also gave the harmonic vibrations. That used x2c-TZVPPall on C and H, and the energies' basis on other atoms.", "energies": "Single points on those structures, each with a search for lower electronic states, in x2c-TZVPPall (quadruple zeta from K on) with added diffuse functions, and with no counterpoise correction. Open shells are unrestricted, and so is a singlet where that lowers it. Each species has the spin that is lowest in ωB97M-V, which is the main method. ωB97M(2) is a double hybrid. Its second-order term can fail badly for a partly filled d shell, above all in the first row.", "CCSD(T)": "On restricted Hartree–Fock orbitals, in x2c-TZVPPall, plus MP2's change on going to x2c-QZVPPall with added diffuse functions. Hf to Hg instead have cc-pwCVTZ-PP and cc-pwCVQZ-PP, with core potentials. The valence is correlated, with any shells just under it, and the rest is frozen. It isn't extrapolated to a complete basis.", "thermal_terms": "An ideal gas at 1 bar, of rigid rotors with PBE0-D3(BJ)'s unscaled harmonic vibrations. The entropy of modes under about 100 cm⁻¹ is damped by Grimme's formula. Only one conformer counts, so entropies and free energies of floppy molecules are rough. All the methods share these terms, and the spin–orbit shift.", "charges_and_bond_orders": "Intrinsic charges and spin populations come from the DFT code's own form of intrinsic atomic orbitals, and bond orders are Wiberg–Mayer indices in similar orbitals.", "spin_orbit_coupling": "Only degenerate radicals' first-order lowering is counted, from their PBE0 orbitals, or for a free atom from the DFT code's built-in PBE atom."}, "check_against_measurements": "This reaction counts as unchecked, as the check had too few cases like it. On 30 measured transition metals' bond enthalpies (nearly all to F, Cl or methyl, and none of them to Zr or Hf), ωB97M-V is off by a mean of 18 kJ/mol (4.8%), and passes the marks that were set beforehand.", "check_of_the_search": "Of 139 random reactions that were searched again, with 2.5 times the effort and other random starts, 0 of 263 species and 2 of 32 saddles came out over 4 kJ/mol lower. The largest fall in a barrier was 41 kJ/mol (13%). The reaction enthalpies moved by a mean of 0.1 kJ/mol (0.04%). That leaves out 1 whose repeat hadn't ended.", "doubts": ["Some of these results are doubtful; see the notes after them."], "products_less_reactants": {"enthalpy_at_298_K_kJ_per_mol": {"ωB97M-V": 260.7, "PBE0-D3(BJ)": 258.7, "r²SCAN-D4": 286.5, "ωB97M(2)": 297.9, "CCSD(T)": 304.7}, "agreement": "The 5 values agree on its sign. They span 46 kJ/mol, or 18% of ωB97M-V's.", "its_parts_kJ_per_mol": {"ωB97M-V electronic energy": 275.9, "spin–orbit shift": 0.0, "PBE0-D3(BJ) zero-point energy": -17.7, "heating to 298 K": 2.5}, "PBE0-D3(BJ)_entropy_at_298_K_J_per_mol_K": 216, "ωB97M-V_Gibbs_energy_at_1_bar_kJ_per_mol": {"298 K": 196, "500 K": 152, "700 K": 108}, "D3(BJ)_dispersion's_part_of_PBE0's_value_kJ_per_mol": 23.1}, "the_broken_bond_in_PBE0-D3(BJ)": {"ligand": "OEt", "distances_Å": {"Ti–O": 1.86}, "bond_order": 0.88, "relaxed_force_constant_N_per_m": 241, "ligand's_intrinsic_charge_e": -0.4, "ligand's_Bader_charge_e": -0.6, "electronic_energy_to_part_the_unrelaxed_fragments_kJ_per_mol": 351, "their_relaxation_afterwards_kJ_per_mol": {"the rest": -69, "the ligand": -8}}, "ceilings_on_the_rate": {"method": "A rough ceiling, as no path was searched: the equilibrium constant, times the rate at which the two products would rejoin if every collision of hard spheres 5 Å across did so, and at most kT/h. A barrier to rejoining, a change of spin or the need to line up makes the real rate lower, perhaps by powers of ten. It's the forward rate alone, in the high-pressure limit, so a small molecule at a reactor's pressure can be far slower, and a surface far faster. The rates aren't checked against measurements, and an error of 10 kJ/mol changes one 8-fold at 300 °C. The methods share their entropies, whose error can be tenfold too, and isn't in the spread.", "200 °C": {"log10_of_the_rate_per_s": {"ωB97M-V": -7.6, "PBE0-D3(BJ)": -7.4, "r²SCAN-D4": -10.5, "ωB97M(2)": -11.7, "CCSD(T)": -12.5}, "spread_across_methods_in_powers_of_ten": 5.1, "in_ωB97M-V": {"set_by": "the products' parting", "ΔH_kJ_per_mol": 260, "log10_of_the_prefactor_of_exp(−ΔH/RT)_per_s": 21.0}}, "300 °C": {"log10_of_the_rate_per_s": {"ωB97M-V": -2.6, "PBE0-D3(BJ)": -2.4, "r²SCAN-D4": -5.0, "ωB97M(2)": -6.0, "CCSD(T)": -6.6}, "spread_across_methods_in_powers_of_ten": 4.2, "in_ωB97M-V": {"set_by": "the products' parting", "ΔH_kJ_per_mol": 259, "log10_of_the_prefactor_of_exp(−ΔH/RT)_per_s": 21.0}}, "400 °C": {"log10_of_the_rate_per_s": {"ωB97M-V": 0.9, "PBE0-D3(BJ)": 1.0, "r²SCAN-D4": -1.1, "ωB97M(2)": -2.0, "CCSD(T)": -2.5}, "spread_across_methods_in_powers_of_ten": 3.6, "in_ωB97M-V": {"set_by": "the products' parting", "ΔH_kJ_per_mol": 258, "log10_of_the_prefactor_of_exp(−ΔH/RT)_per_s": 20.9}}}, "species": [{"species": "TiCp2(OEt)2", "name": "bis(cyclopentadienyl)diethoxotitanium", "formula": "C14H20O2Ti", "spin": "singlet", "starts_relaxed": {"by the learned potential": 48, "by DFT, until clearly higher": 2}, "in_PBE0-D3(BJ)": {"bonds_to_the_centre": [{"ligand": "Cp", "count": 2, "binds": "by 5 of its 5 possible donor atoms", "distances_Å": {"Ti–C": [2.416, 2.421, 2.421, 2.427, 2.429]}, "sum_of_those_bonds'_orders": 1.16, "ligand's_intrinsic_charge_e": -0.29}, {"ligand": "OEt", "count": 2, "distances_Å": {"Ti–O": 1.86}, "bond_order": 0.88, "relaxed_force_constant_N_per_m": 241, "ligand's_intrinsic_charge_e": -0.4}], "angles_degrees": {"Cp–Ti–Cp": [130], "Cp–Ti–O": [104, 110], "O–Ti–O": [94]}, "centre's_charge_e": {"intrinsic": 1.38, "Bader": 2.05}, "dipole_moment_D": 0.59, "highest_filled_level_eV": -6.11, "orbital_gap_eV": 4.95, "zero_point_energy_kJ_per_mol": 815.7, "entropy_at_298_K_J_per_mol_K": 560, "strongest_harmonic_infrared_bands_[cm⁻¹,km/mol]": [[606, 121], [824, 302], [1138, 121], [1157, 322], [2974, 118]], "atoms_Å": "Ti 0.000 0.000 0.000; C 2.195 0.237 -0.994; C 1.938 1.424 -0.275; C 1.871 1.101 1.088; C 2.067 -0.292 1.217; C 2.285 -0.816 -0.071; H 2.244 0.151 -2.067; H 1.763 2.396 -0.708; H 1.690 1.791 1.896; H 2.069 -0.857 2.135; H 2.443 -1.856 -0.304; C -1.065 1.220 1.791; C -0.741 -0.052 2.313; C -1.493 -1.009 1.617; C -2.301 -0.334 0.678; C -2.043 1.040 0.796; H -0.656 2.166 2.108; H -0.031 -0.251 3.098; H -1.425 -2.079 1.733; H -2.948 -0.801 -0.046; H -2.477 1.824 0.197; C -1.295 1.357 -3.729; C -1.588 0.849 -2.333; O -0.452 0.950 -1.534; H -2.188 1.297 -4.356; H -0.506 0.764 -4.194; H -0.965 2.397 -3.695; H -2.416 1.430 -1.901; H -1.933 -0.194 -2.381; C -0.766 -3.271 -2.478; C 0.155 -2.178 -1.979; O -0.316 -1.661 -0.775; H -1.769 -2.877 -2.652; H -0.393 -3.693 -3.414; H -0.840 -4.074 -1.742; H 1.169 -2.585 -1.854; H 0.231 -1.382 -2.734"}}, {"species": "TiCp2(OEt)", "name": "bis(cyclopentadienyl)(ethoxo)titanium", "formula": "C12H15OTi", "spin": "doublet", "⟨S²⟩_in_ωB97M-V": 0.754, "starts_relaxed": {"by the learned potential": 32, "by DFT, until clearly higher": 2}, "in_PBE0-D3(BJ)": {"bonds_to_the_centre": [{"ligand": "Cp", "count": 1, "binds": "by 5 of its 5 possible donor atoms", "distances_Å": {"Ti–C": [2.368, 2.372, 2.378, 2.412, 2.413]}, "sum_of_those_bonds'_orders": 1.11, "ligand's_intrinsic_charge_e": -0.4}, {"ligand": "Cp", "count": 1, "binds": "by 5 of its 5 possible donor atoms", "distances_Å": {"Ti–C": [2.364, 2.365, 2.367, 2.389, 2.39]}, "sum_of_those_bonds'_orders": 1.15, "ligand's_intrinsic_charge_e": -0.39}, {"ligand": "OEt", "count": 1, "distances_Å": {"Ti–O": 1.838}, "bond_order": 0.91, "relaxed_force_constant_N_per_m": 280, "ligand's_intrinsic_charge_e": -0.41}], "angles_degrees": {"Cp–Ti–Cp": [136], "Cp–Ti–O": [112]}, "centre's_charge_e": {"intrinsic": 1.2, "Bader": 1.72}, "centre's_intrinsic_spin_population": 1.03, "dipole_moment_D": 0.69, "highest_filled_level_eV": -5.18, "orbital_gap_eV": 4.36, "zero_point_energy_kJ_per_mol": 628.8, "entropy_at_298_K_J_per_mol_K": 497, "strongest_harmonic_infrared_bands_[cm⁻¹,km/mol]": [[561, 85], [808, 171], [816, 127], [1199, 390], [2967, 85]], "atoms_Å": "Ti 0.000 0.000 0.000; C -0.783 -2.282 -0.011; C 0.566 -2.267 0.407; C 0.623 -1.588 1.642; C -0.676 -1.152 1.968; C -1.546 -1.591 0.946; H -1.155 -2.721 -0.924; H 1.398 -2.715 -0.113; H 1.520 -1.363 2.196; H -0.957 -0.586 2.843; H -2.609 -1.407 0.899; C -1.768 1.319 -0.849; C -0.585 2.057 -1.064; C 0.223 1.342 -1.964; C -0.455 0.156 -2.317; C -1.694 0.155 -1.643; H -2.592 1.605 -0.213; H -0.325 2.986 -0.580; H 1.211 1.626 -2.291; H -0.097 -0.603 -2.996; H -2.447 -0.614 -1.706; C 1.929 2.940 1.871; C 2.214 2.055 0.674; O 1.434 0.912 0.700; H 2.561 3.831 1.854; H 2.119 2.398 2.799; H 0.884 3.256 1.872; H 2.045 2.627 -0.251; H 3.274 1.768 0.674"}}, {"species": "OEt", "name": "ethoxyl radical", "formula": "C2H5O", "smiles": "CC[O]", "spin": "doublet", "⟨S²⟩_in_ωB97M-V": 0.754}], "notes_on_the_results": {"doubts": ["ωB97M-V's reaction energy is 44 kJ/mol below CCSD(T)'s 320 (both electronic), so the main value is unsure."]}, "run_times": ["search over shapes, conformers and spins, with the learned potential OrbMol-v2, 3 runs (8 to 37 atoms): 22 to 854 s each on 4 vCPUs (AMD EPYC).", "PBE0-D3(BJ) relaxations and vibrations, in the DFT code, 2 runs (29 to 37 atoms): 769 to 861 s each on 16 vCPUs (AMD EPYC).", "single points in four functionals, with PBE0's charges and bond orders, in the DFT code, 2 runs (29 to 37 atoms): 368 to 449 s each on 16 vCPUs (AMD EPYC).", "PBE0-D3(BJ) relaxations and vibrations, in the DFT code (8 atoms): 45 s on 4 vCPUs (AMD EPYC).", "single points in four functionals, with PBE0's charges and bond orders, in the DFT code (8 atoms): 31 s on 4 vCPUs (AMD EPYC).", "CCSD(T) in a triple-zeta basis, and MP2 in a quadruple-zeta one, in the DFT code, 2 runs (29 to 37 atoms): 152 to 239 s each on one H200.", "CCSD(T) in a triple-zeta basis, and MP2 in a quadruple-zeta one, in the DFT code (8 atoms): 27 s on 8 vCPUs (AMD EPYC).", "PBE0-D3(BJ) single points of the two unrelaxed fragments, in the DFT code (29 atoms): 35 s on 16 vCPUs (AMD EPYC)."]}